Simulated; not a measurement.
{"formula": "Y2NiPtO6", "space_group": "P2_1/c", "property": "infrared spectrum", "method": {"name": "r²SCAN+U (U = 2.4 eV on Ni), from the harmonic vibrations at Γ and the Born charges, with those charges from Berry phases, and with the electronic permittivity in HSE06", "program": "dft", "known_error": "In our tests of r²SCAN on 200 measured infrared and Raman lines of 41 crystals, half of the frequencies were within 1.6% and nine in ten within 7%, soft ones worst, but no intensity was compared with a measurement; none of those tests was on a magnet."}, "notes": ["In our tests HSE06's electronic permittivity was 5% below the measured one in MnO, and 7 to 25% below PBEsol+U's in four oxides.", "By symmetry, the optical modes are 12Ag + 12Bg, seen in Raman spectra alone; and 17Au + 16Bu, seen in infrared spectra alone.", "Only a few kinds of bond are examined in naming a mode's motion, so it may also stretch others.", "The lines are at their harmonic, transverse frequencies. Stability away from Γ wasn't calculated. Intensities are areas, averaged over directions and for a mole of the formula as it's written. A relative one has the largest as 100, and is null where symmetry forbids the line. Brackets give the direction of the field that is absorbed. Only the main shares of the kinetic energy are given.", "The values leave out spin–orbit coupling.", "The remaining notes are on the crystal's structure and ground state.", "In our tests on oxides of divalent Mn or Ni, the gap in r²SCAN with a U was mostly too narrow, by up to 1.8 eV.", "r²SCAN+U can choose the wrong magnetic order, or give one to a crystal that really has none."], "caution": "Some of these results are doubtful; see the notes after them.", "structure": {"cell": {"a": 5.278, "b": 5.7, "c": 9.252, "beta": 124.73}, "sites": [["Y", "4e", 0.2736, 0.078, 0.7495], ["Ni", "2a", 0, 0, 0], ["Pt", "2d", 0.5, 0, 0.5], ["O", "4e", 0.1276, 0.047, 0.2513], ["O", "4e", 0.2456, 0.6907, 0.0594], ["O", "4e", 0.3799, 0.1956, 0.0607]], "relaxed_in": "r²SCAN+U (U = 2.4 eV on Ni)", "starting_structure": "a calculated one from the Alexandria database"}, "values": {"infrared_active_lines": 33, "strongest_line_cm-1": 481, "its_intensity_km_per_mol": 895, "total_intensity_km_per_mol": 6793, "highest_polar_longitudinal_frequency_cm-1": 686, "lines": [{"frequency_cm-1": 79, "symmetry": "Au (∥ b)", "relative_intensity": 0, "raman_active": false, "kinetic_energy": "Y 43%, Pt 32%, O 21%"}, {"frequency_cm-1": 125, "symmetry": "Bu (⊥ b)", "relative_intensity": 5, "raman_active": false, "kinetic_energy": "Pt 67%, O 20%"}, {"frequency_cm-1": 130, "symmetry": "Bg", "relative_intensity": null, "raman_active": true, "kinetic_energy": "Y 93%"}, {"frequency_cm-1": 135, "symmetry": "Au (∥ b)", "relative_intensity": 1, "raman_active": false, "kinetic_energy": "Y 62%, Pt 24%"}, {"frequency_cm-1": 137, "symmetry": "Bg", "relative_intensity": null, "raman_active": true, "kinetic_energy": "O 51%, Y 49%"}, {"frequency_cm-1": 139, "symmetry": "Ag", "relative_intensity": null, "raman_active": true, "kinetic_energy": "Y 92%"}, {"frequency_cm-1": 149, "symmetry": "Au (∥ b)", "relative_intensity": 1, "raman_active": false, "kinetic_energy": "Pt 50%, Y 22%, Ni 19%"}, {"frequency_cm-1": 151, "symmetry": "Ag", "relative_intensity": null, "raman_active": true, "kinetic_energy": "Y 84%, O 16%"}, {"frequency_cm-1": 154, "symmetry": "Au (∥ b)", "relative_intensity": 0, "raman_active": false, "kinetic_energy": "Pt 48%, Y 23%, Ni 20%"}, {"frequency_cm-1": 158, "symmetry": "Bu (⊥ b)", "relative_intensity": 18, "raman_active": false, "kinetic_energy": "Y 41%, Ni 30%, Pt 23%"}, {"frequency_cm-1": 170, "symmetry": "Bu (⊥ b)", "relative_intensity": 41, "raman_active": false, "kinetic_energy": "Y 60%, Pt 28%"}, {"frequency_cm-1": 171, "symmetry": "Bu (⊥ b)", "relative_intensity": 21, "raman_active": false, "kinetic_energy": "Y 57%, Ni 23%"}, {"frequency_cm-1": 177, "symmetry": "Ag", "relative_intensity": null, "raman_active": true, "kinetic_energy": "Y 80%, O 20%"}, {"frequency_cm-1": 190, "symmetry": "Au (∥ b)", "relative_intensity": 21, "raman_active": false, "kinetic_energy": "Y 52%, Pt 28%"}, {"frequency_cm-1": 220, "symmetry": "Au (∥ b)", "relative_intensity": 3, "raman_active": false, "kinetic_energy": "Ni 76%"}, {"frequency_cm-1": 223, "symmetry": "Bg", "relative_intensity": null, "raman_active": true, "kinetic_energy": "Y 93%"}, {"frequency_cm-1": 233, "symmetry": "Bu (⊥ b)", "relative_intensity": 5, "raman_active": false, "kinetic_energy": "Ni 73%, Pt 17%"}, {"frequency_cm-1": 237, "symmetry": "Bu (⊥ b)", "relative_intensity": 11, "raman_active": false, "kinetic_energy": "Ni 79%"}, {"frequency_cm-1": 243, "symmetry": "Au (∥ b)", "relative_intensity": 0, "raman_active": false, "kinetic_energy": "O 50%, Ni 40%"}, {"frequency_cm-1": 250, "symmetry": "Au (∥ b)", "relative_intensity": 7, "raman_active": false, "kinetic_energy": "Ni 45%, O 38%"}, {"frequency_cm-1": 264, "symmetry": "Bg", "relative_intensity": null, "raman_active": true, "kinetic_energy": "O 63%, Y 37%"}, {"frequency_cm-1": 265, "symmetry": "Au (∥ b)", "relative_intensity": 0, "raman_active": false, "kinetic_energy": "Y 43%, Ni 40%"}, {"frequency_cm-1": 269, "symmetry": "Ag", "relative_intensity": null, "raman_active": true, "kinetic_energy": "O 87%"}, {"frequency_cm-1": 271, "symmetry": "Bu (⊥ b)", "relative_intensity": 27, "raman_active": false, "kinetic_energy": "O 70%, Ni 16%"}, {"frequency_cm-1": 273, "symmetry": "Ag", "relative_intensity": null, "raman_active": true, "kinetic_energy": "O 82%, Y 18%"}, {"frequency_cm-1": 282, "symmetry": "Bu (⊥ b)", "relative_intensity": 14, "raman_active": false, "kinetic_energy": "O 55%, Ni 17%"}, {"frequency_cm-1": 298, "symmetry": "Bu (⊥ b)", "relative_intensity": 12, "raman_active": false, "kinetic_energy": "O 48%, Y 23%, Ni 22%"}, {"frequency_cm-1": 314, "symmetry": "Bg", "relative_intensity": null, "raman_active": true, "kinetic_energy": "O 95%"}, {"frequency_cm-1": 316, "symmetry": "Au (∥ b)", "relative_intensity": 15, "raman_active": false, "kinetic_energy": "O 93%"}, {"frequency_cm-1": 327, "symmetry": "Ag", "relative_intensity": null, "raman_active": true, "kinetic_energy": "O 95%"}, {"frequency_cm-1": 347, "symmetry": "Bg", "relative_intensity": null, "raman_active": true, "kinetic_energy": "O 94%"}, {"frequency_cm-1": 392, "symmetry": "Au (∥ b)", "relative_intensity": 57, "raman_active": false, "kinetic_energy": "O 85%"}, {"frequency_cm-1": 410, "symmetry": "Ag", "relative_intensity": null, "raman_active": true, "kinetic_energy": "O 98%"}, {"frequency_cm-1": 415, "symmetry": "Bu (⊥ b)", "relative_intensity": 1, "raman_active": false, "kinetic_energy": "O 91%"}, {"frequency_cm-1": 420, "symmetry": "Bg", "relative_intensity": null, "raman_active": true, "kinetic_energy": "O 90%"}, {"frequency_cm-1": 437, "symmetry": "Au (∥ b)", "relative_intensity": 4, "raman_active": false, "kinetic_energy": "O 90%"}, {"frequency_cm-1": 443, "symmetry": "Ag", "relative_intensity": null, "raman_active": true, "kinetic_energy": "O 96%"}, {"frequency_cm-1": 457, "symmetry": "Ag", "relative_intensity": null, "raman_active": true, "kinetic_energy": "O 98%"}, {"frequency_cm-1": 458, "symmetry": "Bu (⊥ b)", "relative_intensity": 54, "raman_active": false, "kinetic_energy": "O 91%"}, {"frequency_cm-1": 463, "symmetry": "Bg", "relative_intensity": null, "raman_active": true, "kinetic_energy": "O 95%"}, {"frequency_cm-1": 481, "symmetry": "Bu (⊥ b)", "relative_intensity": 100, "raman_active": false, "kinetic_energy": "O 88%"}, {"frequency_cm-1": 483, "symmetry": "Au (∥ b)", "relative_intensity": 13, "raman_active": false, "kinetic_energy": "O 96%"}, {"frequency_cm-1": 498, "symmetry": "Au (∥ b)", "relative_intensity": 30, "raman_active": false, "kinetic_energy": "O 92%", "motion": "stretches Ni–O"}, {"frequency_cm-1": 509, "symmetry": "Bg", "relative_intensity": null, "raman_active": true, "kinetic_energy": "O 99%"}, {"frequency_cm-1": 528, "symmetry": "Bu (⊥ b)", "relative_intensity": 0, "raman_active": false, "kinetic_energy": "O 98%"}, {"frequency_cm-1": 550, "symmetry": "Bu (⊥ b)", "relative_intensity": 5, "raman_active": false, "kinetic_energy": "O 90%", "motion": "stretches Pt–O"}, {"frequency_cm-1": 553, "symmetry": "Au (∥ b)", "relative_intensity": 100, "raman_active": false, "kinetic_energy": "O 91%", "motion": "stretches Pt–O and Ni–O"}, {"frequency_cm-1": 570, "symmetry": "Bu (⊥ b)", "relative_intensity": 89, "raman_active": false, "kinetic_energy": "O 93%", "motion": "stretches Pt–O"}, {"frequency_cm-1": 575, "symmetry": "Au (∥ b)", "relative_intensity": 8, "raman_active": false, "kinetic_energy": "O 91%", "motion": "stretches Pt–O"}, {"frequency_cm-1": 581, "symmetry": "Bu (⊥ b)", "relative_intensity": 77, "raman_active": false, "kinetic_energy": "O 92%", "motion": "stretches Pt–O and Ni–O"}, {"frequency_cm-1": 585, "symmetry": "Ag", "relative_intensity": null, "raman_active": true, "kinetic_energy": "O 100%", "motion": "stretches Pt–O"}, {"frequency_cm-1": 589, "symmetry": "Bg", "relative_intensity": null, "raman_active": true, "kinetic_energy": "O 100%", "motion": "stretches Pt–O"}, {"frequency_cm-1": 601, "symmetry": "Au (∥ b)", "relative_intensity": 17, "raman_active": false, "kinetic_energy": "O 90%", "motion": "stretches Pt–O"}, {"frequency_cm-1": 601, "symmetry": "Ag", "relative_intensity": null, "raman_active": true, "kinetic_energy": "O 100%", "motion": "stretches Pt–O"}, {"frequency_cm-1": 625, "symmetry": "Bg", "relative_intensity": null, "raman_active": true, "kinetic_energy": "O 99%", "motion": "stretches Pt–O"}, {"frequency_cm-1": 635, "symmetry": "Bg", "relative_intensity": null, "raman_active": true, "kinetic_energy": "O 100%", "motion": "stretches Pt–O and Ni–O"}, {"frequency_cm-1": 635, "symmetry": "Ag", "relative_intensity": null, "raman_active": true, "kinetic_energy": "O 100%", "motion": "stretches Pt–O and Ni–O"}]}, "ground_state": {"method": "r²SCAN+U", "program": "dft", "energy_above_hull_meV_per_atom": 23, "magnetic_order": "ferromagnetic"}, "notes_on_the_results": {"notes": ["The second strongest line, at 553 cm⁻¹, is 100% as strong as the strongest, so a small error could make them change places.", "The Born charges, as means over directions and each element's atoms, are 3.96 for Y, 2.26 for Ni, 2.52 for Pt and −2.12 for O. A line's dipole needn't follow from the mean Born charges, since their principal values run from −3.24 to −1.27 for O."]}, "run_times": {"this_property": ["r²SCAN+U finite-difference Γ-point phonons with their ground state (20 atoms, 72 k-points, spin-polarised): 9.4 min on 16 vCPUs (Intel Xeon).", "r²SCAN+U single point with Berry-phase polarisation, 31 runs (20 atoms, 120 k-points, spin-polarised): 21 to 80 s each on 16 vCPUs, summing to 24 min.", "HSE06 single point (20 atoms, 24 k-points, spin-polarised): 44 s on 16 vCPUs (Intel Xeon).", "HSE06 DFPT permittivity and Born charges with their ground state (20 atoms, 24 k-points, further k-points of its own for the field's response, spin-polarised): 5.6 min on 32 vCPUs (Intel Xeon).", "Together these used 12 vCPU-hours."]}}